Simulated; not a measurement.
{"title": "Cl₂ breaking the Ge–Ge back bond of (*Ge)₂GeCl₂, on Ge(100)-(2×1), with one Cl on each dimer atom (after 1 Cl₂)", "sort": "cleavage of a back bond", "process": "chemical etching, by neutral molecules or atoms in a vacuum, with no ions, light or solvent", "equation": "(*Ge)₂GeCl₂ + Cl₂(g) → (*Ge)GeCl₃ + *GeCl", "notation": "A star marks an atom that is bound to the rest of the solid, a dot a dangling bond, and (g) one molecule or atom in the gas.", "surface": "Ge(100)-(2×1), with one Cl on each dimer atom. The surface had already been through (*Ge)₂(*GeCl)GeCl + Cl₂(g) → (*Ge)₂GeCl₂ + *GeCl₂. Each earlier step gave the lowest such product that a search found, whatever its barrier.", "molecules": ["Cl₂, chlorine"], "series": [{"series": "A molecule breaks one of a surface atom's bonds (the proton's relay: none; the surface: Ge(100)-(2×1), with one Cl on each dimer atom; the site: 1; the bond: to *Ge (a back bond); the atom's end groups: Cl₂; the atom's bonds to the solid: 2; the earlier steps: 1 × Cl₂)", "what_changes": "the etchant", "here": "Cl₂"}, {"series": "A molecule breaks one of a surface atom's bonds (the etchant: Cl₂; the proton's relay: none; the atom's end groups: Cl₂; the atom's bonds to the solid: 2; the earlier steps: 1 × Cl₂; the kind of bond: one to the solid)", "what_changes": "the surface and its site, and where an atom has unlike bonds the one that breaks", "here": "Ge(100)-(2×1), with one Cl on each dimer atom; site 1; (*Ge)₂GeCl₂; bond to *Ge (a back bond)"}, {"series": "A molecule breaks one of a surface atom's bonds (the etchant: Cl₂; the proton's relay: none; the surface: Ge(100)-(2×1), with one Cl on each dimer atom; the site: 1; the atom's end groups at first: Cl; the kind of bond: one to the solid; the earlier steps' gas: Cl₂)", "what_changes": "the number of earlier steps on that atom, and where an atom has unlike bonds the one that breaks", "here": "1, (*Ge)₂GeCl₂, bond to *Ge (a back bond)"}, {"series": "A molecule breaks one of a surface atom's bonds (the etchant: X₂; the proton's relay: none; the surface: Ge(100)-(2×1), with one X on each dimer atom; the site: 1; the bond: to *Ge (a back bond); the atom's end groups: X₂; the atom's bonds to the solid: 2; the earlier steps: 1 × X₂)", "what_changes": "the halogen X", "here": "Cl"}], "method": {"slab": "The slab was cut from the bulk crystal, with 7 atomic layers and an H-capped back. The lowest 2 layers and their H are held. For this record DFT relaxed all but the 32 held atoms of the slab's 82 (Ge₅₆H₁₆Cl₁₀), in a periodic cell of 11.31 by 11.31 Å at 90° (1.28 nm²) that is 27.5 Å high.", "dft": "Plane-wave PAW DFT, with a cutoff of 510 eV (around which the plane waves fade out), a 2×2 mesh of k-points shifted from Γ by 0.5 and 0.5 of a step, Gaussian smearing of 0.01 eV and a dipole correction. Each gas is one molecule in a box, at the same cutoff. Structures were converged on r²SCAN+rVV10's own forces, to 0.03 eV/Å unless a doubt says otherwise, by our optimiser, in which a learned potential only chooses the next point. Each energy is then a single point with a search for lower electronic states, magnetic ones included. The values in HSE06-D3(BJ), rev-vdW-DF2 and RPBE are such single points on r²SCAN+rVV10's structures, and not those methods' own minima or saddles. RPBE has no dispersion term, so can put a state that dispersion binds, as it does a large adsorbed molecule, far too high.", "search": "Paths were searched with the potential PET-MAD (PET-MAD-S 1.6, learned from r²SCAN without spin), with D3(BJ) added. From 2 choices of reacting atoms it relaxed 118 poses with the bonds half made, tried to climb from 13 of them to saddles, and drove the bonds from 26 other starts, and found 4 paths, repeats included. The lowest paths, if any, were then tried in DFT. Each saddle has a negative curvature in DFT, and was followed down on both sides. A lower path, or another reaction altogether, may exist. Any barrier between the gas and the path's start wasn't searched for in DFT. Beside those counts, a second search from 29 new starts, with another learned potential, offered DFT no further path. Paths that begin after some other reaction were refused. That was so for 5 of the first search's tries, so another reaction may come first. The lowest product was also sought by a second search, from new starts. Products with no other broken bond were also sought from every side of the bond. The searches for paths gave DFT none of this step. In a further try DFT led the etchant to the bond along 1 open line, which PET-MAD had helped to choose. It also started again from 1 saddle of earlier searches, with the product at any like bond now counting. On a line, one of the etchant's atoms was held near points 0.2 Å apart while the rest relaxed roughly, and was then let go. Saddles were sought freely from the humps of any line that ended as asked. Of 2 starts, 2 gave the step's new bonds with no other change, and none took the etchant to another atom or bond. The path that is given came from that try.", "clusters": "A value “on a cluster” is the slab's in HSE06-D3(BJ), plus the named method's less HSE06-D3(BJ)'s on H12Cl4Ge6, which is cut from each structure around the reacting atoms, with H on its 12 cut bonds. A gas is its own cluster. Those runs are the DFT code's, all-electron and scalar-relativistic, with the functionals in x2c-TZVPPall with added diffuse functions, and with no counterpoise correction. Whatever the cluster leaves out, such as most of a molecule's binding by dispersion, stays the hybrid's. As a test of the cut, the change from r²SCAN+rVV10 to HSE06-D3(BJ) in the barrier differs by 0.01 eV between cluster and slab, or 2% of that value.", "zero_point_terms": "They are harmonic, from the vibrations of 10 atoms at and around the reacting bonds, with all the others held.", "warnings": "The optimiser's points go through the program's interface for dynamics, which can warn of a trajectory's energy whenever the search jumps to an unrelated structure. A real change of electronic state at a given structure shows against its single point, and is then listed as a doubt."}, "known_errors": ["Where 17 saddles from the same search were set against experiments, mostly for small molecules on silicon and metals, r²SCAN+rVV10's energy from the gas was off by 0.38 eV on average (70% of their mean size), and too low in 16. Against seven measured activation energies of eliminations from silanes, halodisilanes and germanes in the gas, r²SCAN+rVV10 with zero-point terms was off by 0.18 eV on average (8%), and missed our mark on the changes between like reactions (0.28 eV off, or about 100% of their mean size). On those molecules ωB97M-V (7%) and CCSD(T) (5%) met our marks. The highest step of one atom's removal didn't predict the measured activation energies of eight whole etches of Si and SiO₂, and missed our mark. Three of those, all by halogens or their atoms, had a stage for which no path to a stable product was found, and the other five were off by 0.8 eV on average (about 80%).", "In a random 44 steps with a whole barrier, a harder search from another seed moved that by a mean 0.04 eV (3%), and lowered no highest saddle by over 0.05 eV, but in two it found only a barrier 0.3 or 0.5 eV (5 or 48%) higher. Of eight with a partial or stray path, it lowered one by 1.05 eV (75% of those barriers' mean). Of 11 with no barrier, it gave a saddle in one. ", "Energies are electronic ones, extrapolated to no smearing, with no zero-point, thermal or entropy terms and no spin–orbit coupling. They hold for this slab and coverage, and the slab's size wasn't varied for this case.", "A surface that earlier steps prepared may not be in its lowest form. "], "doubts": ["In this step both of the molecule's halves form new bonds. A step in which one atom is taken and the rest escapes as a radical wasn't searched, and may be easier.", "Some of these results are doubtful; see the notes after them."], "reacting_bonds": {"mechanism_searched": "The reacting Ge atom gains Cl, and the Ge atom from which it parts gains Cl.", "site_and_mechanism": "directly", "bonds_to_form": ["Ge49–Cl83", "Ge41–Cl84"], "bonds_to_break": ["Cl83–Cl84", "Ge49–Ge41"]}, "outcome": "One saddle was found on the path. A free etchant may well be drawn to another atom first. At the saddle the atoms of one new bond are still 4.4 Å apart. The molecule's second half reaches its atom only as the structure relaxes, on a stretch where no other spin state was tried. It may well land elsewhere, or escape.", "values": [{"quantity": "barrier", "definition": "The energy of the saddle less that of the adsorbed complex. The path itself starts 0.03 eV above the latter, and no barrier between those two was calculated.", "eV": {"r²SCAN+rVV10": 0.41, "HSE06-D3(BJ)": 0.58, "rev-vdW-DF2": 0.33, "RPBE": 0.83, "ωB97M-V on a cluster": 0.85}, "agreement": "The slab's 3 methods with dispersion span 0.25 eV, or 61% of r²SCAN+rVV10's value.", "zero_point_term_to_add_eV": {"r²SCAN+rVV10": -0.01}}, {"quantity": "saddle's energy from the gas", "definition": "The energy of the saddle less that of the reactants apart. It's negative where the saddle lies below the gas's level.", "eV": {"r²SCAN+rVV10": 0.19, "HSE06-D3(BJ)": 0.34, "rev-vdW-DF2": 0.14, "RPBE": 0.99, "ωB97M-V on a cluster": 0.62}, "agreement": "The slab's 3 methods with dispersion agree on the sign, and span 0.20 eV, or 105% of r²SCAN+rVV10's value. RPBE, without dispersion, has the same sign as r²SCAN+rVV10.", "zero_point_term_to_add_eV": {"r²SCAN+rVV10": 0.01}}, {"quantity": "reverse barrier", "definition": "The energy of the saddle less that of the path's end.", "eV": {"r²SCAN+rVV10": 2.44, "HSE06-D3(BJ)": 2.44, "rev-vdW-DF2": 2.14, "RPBE": 2.12, "ωB97M-V on a cluster": 2.8}, "agreement": "The slab's 3 methods with dispersion span 0.30 eV, or 12% of r²SCAN+rVV10's value.", "zero_point_term_to_add_eV": {"r²SCAN+rVV10": -0.03}}, {"quantity": "largest rise", "definition": "Each method's own largest rise from one state to a later one, between the reactants and the products, among the states that it calculated. In r²SCAN+rVV10 it's from the adsorbed complex to the saddle.", "eV": {"r²SCAN+rVV10": 0.41, "HSE06-D3(BJ)": 0.58, "rev-vdW-DF2": 0.33, "RPBE": 0.99, "ωB97M-V on a cluster": 0.85}, "agreement": "The slab's 3 methods with dispersion span 0.25 eV, or 61% of r²SCAN+rVV10's value.", "zero_point_term_to_add_eV": {"r²SCAN+rVV10": -0.01}}, {"quantity": "adsorption energy", "definition": "The energy of the adsorbed complex less that of the reactants apart. It's negative where the gas binds, before it reacts. Only places near the reacting sites were searched.", "eV": {"r²SCAN+rVV10": -0.22, "HSE06-D3(BJ)": -0.24, "rev-vdW-DF2": -0.19, "RPBE": 0.16, "ωB97M-V on a cluster": -0.23}, "agreement": "The slab's 3 methods with dispersion agree on the sign, and span 0.05 eV, or 23% of r²SCAN+rVV10's value. RPBE, without dispersion, has the opposite sign to r²SCAN+rVV10.", "zero_point_term_to_add_eV": {"r²SCAN+rVV10": 0.01}}, {"quantity": "reaction energy", "definition": "The energy of the path's end less that of the reactants apart. It's negative where the step releases energy. The product is the minimum in which this path ends, and may not be the lowest.", "eV": {"r²SCAN+rVV10": -2.25, "HSE06-D3(BJ)": -2.1, "rev-vdW-DF2": -2.01, "RPBE": -1.13, "ωB97M-V on a cluster": -2.18}, "agreement": "The slab's 3 methods with dispersion agree on the sign, and span 0.24 eV, or 11% of r²SCAN+rVV10's value. RPBE, without dispersion, has the same sign as r²SCAN+rVV10.", "zero_point_term_to_add_eV": {"r²SCAN+rVV10": 0.03}}], "rate_constants": {"about": "log₁₀ of rates in s⁻¹ over one saddle at one site, by harmonic transition-state theory. Each takes its method's energies, and r²SCAN+rVV10's quantum vibrations of the atoms that the zero-point terms cover, with those under 50 cm⁻¹ raised to that. The spread is that of the methods with dispersion. It isn't the whole error, since tunnelling, other paths, anharmonic motion and the other atoms' entropy are left out. None is given where a barrier is too low for the theory, or from a molecule that the method binds by under 3kT. They haven't been checked against measurements, and aren't rates of growth or etching.", "tables": [{"of": "From the gas over the saddle. It's for a free site and an ideal gas at 1 Torr, and holds while adsorbed molecules mostly desorb again. None is given where they would mostly fill the site.", "rates": [{"celsius": 25, "log10_per_second": {"r²SCAN+rVV10": -1.7, "HSE06-D3(BJ)": -4.3, "rev-vdW-DF2": -0.8, "RPBE": -15.3, "ωB97M-V on a cluster": -9.0}, "spread_in_decades": 8.2}, {"celsius": 250, "log10_per_second": {"r²SCAN+rVV10": 0.0, "HSE06-D3(BJ)": -1.5, "rev-vdW-DF2": 0.5, "RPBE": -7.8, "ωB97M-V on a cluster": -4.1}, "spread_in_decades": 4.6}, {"celsius": 600, "log10_per_second": {"r²SCAN+rVV10": 1.0, "HSE06-D3(BJ)": 0.2, "rev-vdW-DF2": 1.3, "RPBE": -3.6, "ωB97M-V on a cluster": -1.4}, "spread_in_decades": 2.7}]}, {"of": "From the adsorbed complex over the saddle. The molecule can desorb instead, so this doesn't rank gases by how readily they react.", "rates": [{"celsius": 25, "log10_per_second": {"r²SCAN+rVV10": 4.6, "HSE06-D3(BJ)": 1.8, "rev-vdW-DF2": 6.1, "RPBE": null, "ωB97M-V on a cluster": -2.8}, "spread_in_decades": 8.9}, {"celsius": 250, "log10_per_second": {"r²SCAN+rVV10": 7.6, "HSE06-D3(BJ)": 5.9, "rev-vdW-DF2": 8.4, "RPBE": null, "ωB97M-V on a cluster": 3.4}, "spread_in_decades": 5.0}]}, {"of": "Backwards from the path's end over the saddle.", "rates": [{"celsius": 25, "log10_per_second": {"r²SCAN+rVV10": -28.0, "HSE06-D3(BJ)": -27.9, "rev-vdW-DF2": -23.0, "RPBE": -22.6, "ωB97M-V on a cluster": -34.0}, "spread_in_decades": 11.0}, {"celsius": 250, "log10_per_second": {"r²SCAN+rVV10": -10.3, "HSE06-D3(BJ)": -10.3, "rev-vdW-DF2": -7.4, "RPBE": -7.2, "ωB97M-V on a cluster": -13.7}, "spread_in_decades": 6.3}, {"celsius": 600, "log10_per_second": {"r²SCAN+rVV10": -0.9, "HSE06-D3(BJ)": -0.9, "rev-vdW-DF2": 0.8, "RPBE": 1.0, "ωB97M-V on a cluster": -2.9}, "spread_in_decades": 3.7}]}]}, "notes": ["A separate search over sites and conformers found no product of this equation alone that lies more than 0.05 eV below this path's."], "states": {"about": "All of these are r²SCAN+rVV10's, unless a key names another method. An atom's number is its place in the cell, and a bonded neighbour is any atom within about 1.3 times the sum of the covalent radii, which at a saddle can be a mere contact. Energies count from the surface before the step, with any arriving gas far away. An imaginary wavenumber is from DFT's curvature along a direction that the optimiser's model gave, so its size is a lower limit. Bader's charges are left out where their basins were doubtful, and on a slab with covalent bonds between like atoms, where their signs can mislead. Löwdin's are on another scale, and are too positive by the electrons that their orbitals miss, as their mean shows. A slab's gap and edges are those of the whole thin slab at its k-points, surface states and underside included, so they aren't the material's own. Those points omit Γ, so they can overstate even the slab's gap, and serve only to compare states. Where a molecule has no bound empty level, its LUMO is a state of its box. The dipole is the whole cell's, and is positive where its positive end is on top.", "in_order": [{"state": "the surface before the step", "is": "a minimum", "lengths_Å": {"Ge49–Ge41": 2.51}, "bonded_neighbours_Å": {"Ge41": "Ge36 2.44, Ge56 2.46, Ge49 2.51, Ge33 2.52", "Ge49": "Cl73 2.14, Cl81 2.22, Ge42 2.41, Ge41 2.51"}, "loewdin_charges_e": {"Ge41": 0.01, "Ge49": 0.54, "mean of all atoms": 0.03}, "gap_eV": {"r²SCAN+rVV10": 1.29, "HSE06-D3(BJ)": 1.71}, "band_edges_from_the_vacuum_eV": {"r²SCAN+rVV10": {"highest_filled": -6.42, "lowest_empty": -5.13}, "HSE06-D3(BJ)": {"highest_filled": -6.68, "lowest_empty": -4.97}}, "dipole_e_Å": -1.14}, {"state": "the arriving gas", "is": "a molecule of Cl₂", "lengths_Å": {"Cl83–Cl84": 1.99}, "bonded_neighbours_Å": {"Cl83": "Cl84 1.99", "Cl84": "Cl83 1.99"}, "loewdin_charges_e": {"Cl83": 0.05, "Cl84": 0.05, "mean of all atoms": 0.05}, "homo_lumo_gap_eV": {"r²SCAN+rVV10": 3.47, "HSE06-D3(BJ)": 4.75}}, {"state": "the adsorbed complex", "is": "a minimum off the path, the lowest that was found with the gas whole, which may lie at another site", "energy_eV": -0.22, "lengths_Å": {"Cl83–Cl84": 1.99, "Cl84–Cl73": 3.61, "Cl83–Cl73": 3.62}, "bonded_neighbours_Å": {"Cl73": "Ge49 2.14", "Cl83": "Cl84 1.99", "Cl84": "Cl83 1.99"}, "loewdin_charges_e": {"Cl73": -0.18, "Cl83": 0.05, "Cl84": 0.05, "mean of all atoms": 0.03}, "gap_eV": {"r²SCAN+rVV10": 1.29, "HSE06-D3(BJ)": 1.71}, "dipole_e_Å": -1.15}, {"state": "the path's start", "is": "a minimum", "energy_eV": -0.19, "lengths_Å": {"Ge49–Cl83": 6.49, "Ge41–Cl84": 5.38, "Cl83–Cl84": 2.0, "Ge49–Ge41": 2.51}}, {"state": "the saddle", "is": "a saddle", "energy_eV": 0.19, "lengths_Å": {"Ge49–Cl83": 4.41, "Ge41–Cl84": 2.98, "Cl83–Cl84": 2.09, "Ge49–Ge41": 2.75}, "angles_deg": {"Cl84–Cl83–Ge49": 23, "Ge41–Ge49–Cl83": 86, "Cl83–Cl84–Ge41": 164, "Ge49–Ge41–Cl84": 54}, "imaginary_wavenumber_per_cm": 31, "bonded_neighbours_Å": {"Ge41": "Ge56 2.49, Ge33 2.53, Ge36 2.54, Ge49 2.75", "Ge49": "Cl73 2.19, Cl81 2.20, Cl84 2.62, Ge42 2.42, Ge41 2.75", "Cl83": "Cl84 2.09", "Cl84": "Cl83 2.09, Ge49 2.62"}, "loewdin_charges_e": {"Ge41": 0.03, "Ge49": 0.53, "Cl83": -0.03, "Cl84": 0.09, "mean of all atoms": 0.03}, "gap_eV": {"r²SCAN+rVV10": 0.96, "HSE06-D3(BJ)": 1.4}, "dipole_e_Å": -1.15}, {"state": "the path's end", "is": "a minimum", "energy_eV": -2.25, "lengths_Å": {"Ge49–Cl83": 2.16, "Ge41–Cl84": 2.23, "Cl83–Cl84": 3.2, "Ge49–Ge41": 4.53}, "bonded_neighbours_Å": {"Ge41": "Cl84 2.23, Ge33 2.42, Ge56 2.43, Ge36 2.48", "Ge49": "Cl83 2.16, Cl81 2.18, Cl73 2.19, Ge42 2.56", "Cl83": "Ge49 2.16", "Cl84": "Ge41 2.23"}, "loewdin_charges_e": {"Ge41": 0.25, "Ge49": 0.73, "Cl83": -0.19, "Cl84": -0.2, "mean of all atoms": 0.03}, "gap_eV": {"r²SCAN+rVV10": 1.33, "HSE06-D3(BJ)": 1.73}, "dipole_e_Å": -1.26}]}, "structures": {"about": "Positions in Å of the reacting groups and the atoms that hold them, with the vacuum along +z. The minima and saddles are r²SCAN+rVV10's. The slab is periodic in its plane, so two bonded atoms may be printed a cell apart.", "the path's start": "Ge33 2.88 5.62 12.78; Ge36 5.72 2.81 12.53; Ge41 4.44 4.15 14.13; Ge42 7.17 7.22 13.86; Ge49 5.95 5.76 15.33; Ge56 3.42 2.25 15.33; Cl73 4.49 6.88 16.43; Cl81 7.55 5.66 16.85; Cl83 2.15 4.72 20.48; Cl84 3.27 5.70 19.15", "the saddle": "Ge33 2.86 5.62 12.76; Ge36 5.70 2.90 12.64; Ge41 4.33 4.26 14.30; Ge42 7.23 7.15 13.84; Ge49 5.96 6.07 15.60; Ge56 3.37 2.20 15.31; Cl73 5.34 8.04 16.31; Cl81 7.55 5.79 17.09; Cl83 3.32 5.44 19.07; Cl84 4.00 5.19 17.11", "the path's end": "Ge33 2.70 5.63 12.46; Ge36 5.74 2.92 12.52; Ge41 4.03 4.15 13.84; Ge42 7.22 7.06 14.37; Ge49 6.53 6.53 16.78; Ge56 3.30 2.29 15.23; Cl73 6.11 8.67 17.01; Cl81 8.44 6.01 17.69; Cl83 5.21 5.77 18.31; Cl84 4.19 5.85 15.27"}, "notes_on_the_results": {"doubts": ["The layer is crowded, with a Cl of the reacting atom 2.97 Å from another atom's, and the energies include that strain or its relief."]}, "run_times": ["search for the lowest product with the learned potential PET-MAD and D3(BJ), 2 runs (82 to 84 atoms): 153 to 235 s each on 16 vCPUs (AMD EPYC).", "r²SCAN+rVV10 relaxation, with the learned potential PET-MAD choosing the steps, 12 runs (80 to 84 atoms): 46 to 157 s each on 16 vCPUs (AMD EPYC, Intel Xeon).", "r²SCAN+rVV10 single point, with a search for lower electronic states, 19 runs (80 to 84 atoms): 87 to 292 s each on 16 vCPUs (AMD EPYC, Intel Xeon).", "r²SCAN+rVV10 relaxation of a molecule in the DFT code, with the learned potential PET-MAD choosing the steps (2 atoms): 10 s on 8 vCPUs (AMD EPYC).", "r²SCAN+rVV10 single point of a molecule in the DFT code, with a search for lower electronic states (2 atoms): 13 s on 8 vCPUs (AMD EPYC).", "relaxations with the learned potential PET-MAD and D3(BJ) (82 atoms): 156 s on 8 vCPUs (AMD EPYC).", "search for the step's paths with the learned potential PET-MAD and D3(BJ), 2 runs (84 atoms): 1,110 to 5,860 s each on 16 vCPUs (AMD EPYC, Intel Xeon).", "starts for a second search with the learned potential PET-MAD and D3(BJ), 2 runs (84 atoms): 173 to 277 s each on 8 vCPUs (AMD EPYC, Intel Xeon).", "searches for saddles and their ends with a learned potential, and not DFT, 2 runs (84 atoms): 46 to 62 s each on one shared H100.", "r²SCAN+rVV10 search for saddles and their ends in the DFT code, with the learned potential PET-MAD choosing the steps, 2 runs (84 atoms): 1,399 to 3,209 s each on 16 vCPUs (AMD EPYC).", "rev-vdW-DF2 single point of a molecule in the DFT code, with a search for lower electronic states (2 atoms): 9 s on 8 vCPUs (AMD EPYC).", "RPBE single point of a molecule in the DFT code, with a search for lower electronic states (2 atoms): 5 s on 8 vCPUs (AMD EPYC).", "HSE06-D3(BJ) single point of a molecule in the DFT code, with a search for lower electronic states (2 atoms): 9 s on 8 vCPUs (AMD EPYC).", "ωB97M-V single point of a molecule in the DFT code, with a search for lower electronic states (2 atoms): 19 s on 8 vCPUs (AMD EPYC).", "rev-vdW-DF2 single point, with a search for lower electronic states, 3 runs (82 to 84 atoms): 107 to 255 s each on 16 vCPUs (AMD EPYC).", "RPBE single point, with a search for lower electronic states, 3 runs (82 to 84 atoms): 56 to 108 s each on 16 vCPUs (AMD EPYC).", "HSE06-D3(BJ) single point, with a search for lower electronic states, 3 runs (82 to 84 atoms): 22 to 23 s each on one H200.", "ωB97M-V single point, with a search for lower electronic states, 3 runs (82 to 84 atoms): 54 to 56 s each on one H200.", "r²SCAN+rVV10 force constants by finite differences in the DFT code, 10 runs (82 to 84 atoms): 654 to 1,881 s each on 16 vCPUs (AMD EPYC, AMD EPYC 9755, Intel Xeon, Intel Xeon 6975P-C, Intel Xeon Platinum 8488C).", "r²SCAN+rVV10 force constants by finite differences in the DFT code (2 atoms): 23 s on 8 vCPUs (AMD EPYC).", "rev-vdW-DF2 single points on 3 structures in the DFT code, with a search for lower electronic states, 2 runs (84 atoms): 317 to 759 s each on 16 vCPUs (AMD EPYC, Intel Xeon).", "RPBE single points on 3 structures in the DFT code, with a search for lower electronic states, 2 runs (84 atoms): 248 to 787 s each on 16 vCPUs (AMD EPYC, Intel Xeon).", "HSE06-D3(BJ) single points on 3 structures in the DFT code, with a search for lower electronic states (84 atoms): 61 s on one H200.", "single points of a molecule or a capped cluster in HSE06-D3(BJ), ωB97M-V, r²SCAN+rVV10, in a triple-zeta basis, in the DFT code, 8 runs (2 to 22 atoms): 3 to 115 s each on 8 vCPUs (AMD EPYC, Intel Xeon).", "search for open lines to the bond with the learned potential PET-MAD and D3(BJ) (84 atoms): 515 s on 16 vCPUs (AMD EPYC).", "r²SCAN+rVV10 search for a direct attack in the DFT code, with the learned potential PET-MAD choosing the steps, 2 runs (84 atoms): 1,085 to 2,053 s each on 16 vCPUs (Intel Xeon).", "first guesses at the step's saddles with the learned potential PET-MAD and D3(BJ) (84 atoms): 160 s on 16 vCPUs (Intel Xeon).", "relaxations with a learned potential, and not DFT (84 atoms): 46 s on one shared H100.", "search for an intact product with the learned potential PET-MAD and D3(BJ) (84 atoms): 253 s on 16 vCPUs (Intel Xeon).", "HSE06-D3(BJ) single points on 3 structures in the DFT code, with a search for lower electronic states (84 atoms): 1,993 s on 16 vCPUs (AMD EPYC)."]}